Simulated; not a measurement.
{"formula": "Sr2YbSbO6", "space_group": "P2_1/c", "property": "surface energy and band edges", "of": {"face": "(1 0 -1)", "termination": "O, with O at 0.16 Å and O at 0.92 Å beneath it as cut"}, "method": {"name": "r²SCAN on a slab", "program": "dft", "known_error": "Magnets with a gap are untested, and on ten faces of other crystals ionisation energies were on average 0.8 eV too low in r²SCAN and 0.4 eV off in HSE06, and up to 1.7 and 1.1 too low."}, "notes": ["The slab was started in the crystal's magnetic order, and no other was tried at the face.", "Its f electrons can settle in other orbitals than the crystal's, which isn't checked directly. In our tests that moved a metal's surface energy by about 0.1 J/m², and made an oxide's far too high.", "The band edges are the crystal's own, and leave out the face's states in the gap.", "The moments are sizes, for each element's outermost atoms, however deep those lie. Each is within a sphere whose radius is about 0.4 of its atom's shortest bond, so a change in that bond at the face changes the value by that alone.", "The cut breaks 12.6 Sr–O (2.54 to 2.79 Å), 4.2 Sb–O (1.99 Å) and 4.2 Yb–O (2.20 Å) bonds per nm², besides 4.2 Sr–O (3.29 Å) contacts, for the two new faces together.", "The slab's atoms weren't shaken in DFT, so any distortion that orders the orbitals at the face may have been missed. In our tests with a U on six faces whose ions have a choice of orbitals, shaking lowered two surface energies, by 12 and 23%.", "The slab is bare and stoichiometric. A learned potential (PET-OMat) chose its cut and starting positions, from which r²SCAN relaxed it, with its middle held. A reconstruction may have been missed.", "The remaining notes are on the crystal's structure and ground state.", "r²SCAN binds trivalent Yb too weakly, by about 0.6 eV for each Yb atom beyond its usual error, and divalent YbCl₂ by 0.4, in our tests against measurement. It also puts Yb's filled 4f levels too high, which narrows the gap of a compound of divalent Yb or closes it.", "Beside the open 4f shell of trivalent Ce, Eu or Yb, the gap in r²SCAN usually opens at the 4f levels, and was 4 to 8 times too narrow in our tests on five oxides.", "With spin–orbit coupling a gap in r²SCAN is usually too narrow, so it needn't be nearer the real one than the gap without.", "r²SCAN can choose the wrong magnetic order, or give one to a crystal that really has none."], "caution": "The crystal's structure or ground state is in some doubt; see the notes after the results.", "values": {"surface_energy_J_per_m2": 1.39, "ionisation_energy_eV": 5.75, "electron_affinity_eV": 4.84, "gap_at_face_eV": 0.7, "filled_surface_states_above_valence_top_eV": 0.21, "tensile_surface_stress_averaged_over_directions_N_per_m": 1.1, "outer_atoms_move_out_from_slab_middle_A": {"O": -0.36}, "moment_within_spheres_of_topmost_atoms_μB": {"Yb": 0.86}, "their_moment_within_spheres_in_the_crystal_μB": {"Yb": 0.94}}, "structure": {"cell": {"a": 5.793, "b": 5.814, "c": 10.016, "beta": 125.12}, "sites": [["Sr", "4e", 0.2572, 0.0294, 0.7505], ["Yb", "2a", 0, 0, 0], ["Sb", "2d", 0.5, 0, 0.5], ["O", "4e", 0.1911, 0.0179, 0.2631], ["O", "4e", 0.2668, 0.7055, 0.0365], ["O", "4e", 0.3372, 0.2285, 0.0396]], "relaxed_in": "r²SCAN", "starting_structure": "a calculated one from the Materials Project", "slab": {"atoms": 60, "thickness_A": 17.4, "surface_cell": {"a": 5.81, "b": 8.19, "gamma": 90.0}}}, "ground_state": {"method": "r²SCAN", "program": "dft", "energy_above_hull_meV_per_atom": 0, "magnetic_order": "ferromagnetic", "kind_of_order_is_decided_in_this_method": false}, "notes_on_the_results": {"notes": ["A calculation of the band edges in HSE06 failed.", "The values leave out spin–orbit coupling, which takes the crystal's gap from 0.91 to 0.75 eV, and can move both band edges.", "The remaining notes are on the crystal's structure and ground state.", "Learned potentials relaxed some other structures of this formula and put them higher, and DFT didn't calculate them, so one may still be lower.", "The magnetic order is undecided, since the lowest states are too close to rank with confidence."]}, "run_times": {"this_property": ["The learned potential PET-OMat, first guess at the structure, which DFT may not use (20 atoms): 9 s on 4 vCPUs (Intel Xeon).", "The learned potential PET-OMat, screening and relaxations of candidate slabs, 3 runs (at most 96 atoms): from 2.4 min (1 face) to 7.8 min (14 faces) on 16 vCPUs (AMD EPYC), summing to 13 min.", "r²SCAN single point, 13 runs (spin-polarised): from 19 s (20 atoms, 120 k-points) to 7.6 min (40 atoms, 100 k-points, cell with vacuum) on 16 vCPUs (AMD EPYC), summing to 26 min.", "r²SCAN single point (60 atoms, 100 k-points, spin-polarised, cell with vacuum): 7.2 min on 32 vCPUs (AMD EPYC).", "r²SCAN relaxation in a fixed cell, 7 runs (spin-polarised, cell with vacuum): from 79 s (40 atoms, 12 k-points, 5 steps) to 8.4 min (60 atoms, 49 k-points, 6 steps) on 16 vCPUs (AMD EPYC), summing to 23 min.", "r²SCAN single point with band energies (60 atoms, 100 k-points, bands at 38 k-points, spin-polarised, cell with vacuum): 10 min on 32 vCPUs (AMD EPYC).", "r²SCAN single point with band energies (20 atoms, 24 k-points, bands at 1 k-point, spin-polarised): 40 s on 4 vCPUs (AMD EPYC).", "r²SCAN single point with band energies, 3 runs (spin-polarised): from 20 s (20 atoms, 64 k-points, bands at 1 k-point) to 6.6 min (60 atoms, 20 k-points, bands at 29 k-points, cell with vacuum) on 16 vCPUs (AMD EPYC), summing to 11 min.", "HSE06 single point with band energies (20 atoms, 24 k-points, bands at 3 k-points, spin-polarised): 12 min on 16 vCPUs (AMD EPYC).", "HSE06 single point, with its SCF unconverged, 5 runs (40 atoms, spin-polarised, cell with vacuum): from 5.2 min (6 k-points) to 16 min (16 k-points) on 16 vCPUs (AMD EPYC), summing to 47 min.", "HSE06 single point, unfinished (40 atoms, 6 k-points, spin-polarised, cell with vacuum): 5.0 h on 16 vCPUs (AMD EPYC).", "Together these used 124 vCPU-hours.", "These runs were for 3 cuts of its faces together."]}}